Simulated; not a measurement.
{"formula": "WMoSe4", "space_group": "P-6m2", "property": "pair of antisites", "of": {"defect": "Mo and W on each other's sites", "charge": 0}, "method": {"name": "r²SCAN+rVV10 supercell, relaxed in a fixed cell", "program": "dft", "known_error": "It wasn't checked against measurement; in our tests larger cells changed it by up to 0.52 eV, and may change it by more where the two atoms aren't neighbours or leave their sites."}, "notes": ["Two nearby atoms of unlike elements, from among Mo and W, were exchanged in a supercell of 72 atoms that repeats every 11.4 Å, and all atoms were relaxed in the fixed cell.", "Only the neutral defect was calculated, though in a crystal with a gap a charged one may cost less.", "The values leave out spin–orbit coupling."], "caution": "Some of these results are doubtful; see the notes after them.", "structure": {"cell": {"a": 3.302, "c": 13.122}, "sites": [["W", "1a", 0, 0, 0], ["Mo", "1d", "1/3", "2/3", 0.5], ["Se", "2g", 0, 0, 0.3736], ["Se", "2h", "1/3", "2/3", 0.1269]], "relaxed_in": "r²SCAN+rVV10", "starting_structure": "a calculated one from the Alexandria database"}, "values": {"energy_to_exchange_two_nearby_atoms_eV": -0.03}, "ground_state": {"method": "r²SCAN+rVV10", "program": "dft", "energy_above_hull_meV_per_atom": 1, "magnetic_order": "none"}, "notes_on_the_results": {"notes": ["The cheapest pair is Mo–W (7.59 Å), whose exchange takes −0.03 eV. Since that is below zero, the crystal is lower with some atoms exchanged than in this order.", "The mean distance to the atoms that were nearest to each site goes from 2.53 to 2.53 Å with W on Mo's site (6 Se) and from 2.53 to 2.53 Å with Mo on W's site (6 Se).", "The crystal's gap in r²SCAN+rVV10 is 1.02 eV, and the swap leaves no level deep in it, and no free electrons or holes.", "A learned potential (PET-OMat) gave DFT its first guesses, and found no other low minimum by pushing the atoms around this pair, leaving aside any in which it goes back. Also relaxed: Mo–W (6.83 Å), at the same energy.", "The remaining notes are on the crystal's structure and ground state.", "At its size, the gap in r²SCAN+rVV10 is typically 20 to 40% too narrow, by our tests, and can be under half the real one."]}, "run_times": {"this_property": ["The learned potential PET-OMat, relaxations of a supercell with an antisite pair (72 atoms, 2 defect positions): 28 s on 16 vCPUs (Intel Xeon).", "r²SCAN+rVV10 relaxation in a fixed cell, 3 runs (72 atoms, 2×2×2 k-mesh): from 57 s (5 steps) to 69 s (4 steps) on 16 vCPUs (AMD EPYC), summing to 3.1 min.", "r²SCAN+rVV10 single point, 6 runs (72 atoms): from 56 s (2×2×2 k-mesh, spin-polarised) to 95 s (18 k-points) on 16 vCPUs (AMD EPYC), summing to 7.7 min.", "r²SCAN+rVV10 single point, 2 runs (6 atoms): 5 s (96 k-points) and 6 s (216 k-points) on 4 vCPUs (AMD EPYC).", "Together these used 3.0 vCPU-hours.", "Its runs, timed or not, include those on the perfect crystal."]}}